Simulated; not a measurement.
{"material": "amorphous In₂O₃", "defect": "Se in place of In", "method": "These results are calculated by density functional theory, in the hybrid HSE06 unless a key names another functional. The film is modelled by 6 periodic cells, with no surface, which were chosen from 8 for a low energy and a wide gap. First the learned potential PET-MAD-S 1.6 quenched them from the melt at about 60 K/ps, with springs to keep hot anions from pairing. r²SCAN then aged each by keeping whichever of over 100 local disturbances lowered it, and r²SCAN+rVV10 relaxed it to zero stress. Plain r²SCAN then relaxed its atoms once more. Each site is a random In atom of a cell. The film only relaxes about the defect, and isn't melted or annealed with it, so an impurity that was there during growth may be bonded otherwise. Our plane-wave PAW DFT code relaxed each charge at fixed volume and spin, first in r²SCAN (500 eV) from distorted starts and from the neighbouring charges' structures, and then in HSE06 (450 eV) from the best of those, at the k-point (¼, ¼, ¼), with Γ too for the band edges. Spin–orbit coupling and zero-point motion are left out. Charged cells have Kumagai and Oba's correction, and vertical levels that of Gake et al., both in our own code, with the film's dielectric constants from perturbation theory in r²SCAN, at Γ in one to three of its cells.", "known_error": "In our tests, mostly on vacancies, H and main-group guests in oxides and nitrides, a site's thermodynamic level in HSE06 moved by 0.05 eV in VASP at the same structures (root mean square), by 0.2 in a cell four times as large, and by 0.2 with 60% more starts, which moved a mean of six sites by 0.1. Most hardly moved, and a few by 1 eV or more. Those starts moved HSE06's vertical levels by 0.4 eV, and formation energies in both HSE06 and r²SCAN by 0.2, apart from two sites in Si₃N₄. Where we compared them, HSE06's gaps of such cells lay from about 1.5 eV under measured ones (SiO₂ and AlN) to about 1 over (Nb₂O₅), so whether a level near an edge is in a real film's gap isn't settled.", "check_against_measurements": "In HSE06, eleven vertical levels in amorphous oxides were 0.9 eV from measured absorption, photoemission and detrapping energies (root mean square), which misses our bar of 0.6, though an absorption also has the attraction that these leave out. The error in a change was 1.2 eV, against 2.1 for predicting none. HSE06's thermodynamic levels in two silicate glasses failed against redox potentials in melts: under 80% of pairs were in order, and changes were worse than predicting none. A melt compensates each charge and these cells don't, and the errors follow the defect's charge, by about 1 eV for each unit.", "definitions": "A level is the Fermi level at which two relaxed charges are equal in energy, whatever barrier lies between them. A vertical level keeps the atoms of its first charge, and has no attraction between electron and hole. Each method's edges are its own highest filled and lowest empty levels of the same cell with nothing added. They can be tail states, and they and the film's own traps can lie on the miscoordinated atoms that a fast quench leaves. U is the level at which a charge gains an electron less that at which it loses one. It is given only at sites where every carrier is on or beside the defect, and the spin on the Se changes in both steps with no bond between anions made or broken, so its mean needn't be the difference of the mean levels. A carrier counts as spread if under about half of it lies in a sphere of 15 atoms' volume. So small a cell can't hold a shallow, hydrogen-like state. A state with no unpaired electron is spin-restricted. Each method has its own state of each charge, which is the lowest that it found, except that one with a spread carrier has to be 0.7 eV lower to count, and one with a carrier trapped elsewhere 0.5 eV. Charges that weren't tried can be lower, as the film itself can trap further carriers. A bond is any contact within 0.45 Å of the covalent radii's sum that no third atom bridges at over 80°. Formation energies have the Fermi level at the method's own valence edge, and exchange atoms with trigonal Se and tetragonal In. They leave out what the glass itself gained, where undoing the defect shows a gain. If the Se held all the change, its formal valence would be the charge plus 3. An atom's spin or share is that in its Voronoi cell.", "charges_tried": ["+3", "+2", "+1", "0"], "site": "1 of 6", "place_angstrom": [3.83, 9.44, 5.34], "bonds_of_the_In_that_was_there_in_r2scan": "O at 2.09, O at 2.18, O at 2.19, O at 2.19, O at 2.22, O at 2.33 Å", "the_host_cells_atoms_by_number_of_bonds_in_r2scan": {"In": {"5": 13, "6": 28, "7": 1}, "O": {"3": 12, "4": 51}}, "structure_before_relaxing_made_from_the_r2scan_host": {"lattice_angstrom": [[11.032, 0.12, -0.12], [0.121, 11.403, -0.137], [-0.122, -0.139, 10.785]], "positions_angstrom": {"In1": [1.84, 6.7, 9.29], "In2": [9.65, 4.87, 6.31], "In3": [7.88, 2.33, 7.94], "In4": [6.54, 10.0, 7.52], "In5": [6.27, 4.1, 5.9], "In6": [9.14, 10.82, 5.7], "In7": [10.49, 5.0, 2.98], "In8": [1.48, 9.78, 8.03], "In9": [4.71, 3.44, 9.56], "In10": [9.07, 2.32, 4.21], "In11": [7.63, 8.54, 10.56], "In12": [1.3, 7.07, 5.53], "In13": [3.9, 9.38, 10.35], "In14": [7.4, 5.58, 8.67], "In15": [5.98, 8.79, 2.44], "In16": [9.4, 11.39, 9.0], "In17": [10.43, 6.89, 0.0], "In18": [6.09, 0.4, -0.04], "In19": [8.51, 10.86, 2.52], "In20": [4.2, 5.75, 4.13], "In21": [5.63, 0.68, 4.68], "In22": [3.38, 11.33, 2.55], "In23": [8.11, 2.72, 0.98], "In24": [0.84, 10.87, 4.02], "In25": [10.73, 3.53, 9.24], "In26": [0.56, 1.65, 6.93], "In27": [2.47, 4.25, 6.71], "In28": [9.64, 7.98, 3.02], "In29": [0.61, 9.61, 0.47], "In30": [5.18, 3.11, 2.17], "In31": [4.46, 6.92, 7.6], "In32": [0.08, 1.75, 1.26], "In33": [7.37, 5.61, 2.56], "In34": [2.07, 2.82, 3.87], "In35": [2.38, 7.63, 2.38], "In36": [2.73, 0.99, 10.05], "In37": [7.23, 7.51, 5.22], "In38": [3.84, 1.33, 7.13], "In39": [9.63, 8.28, 7.76], "In40": [2.28, 4.39, 0.65], "In41": [5.04, 6.34, 0.45], "O42": [11.32, 8.32, 9.04], "O43": [1.25, 2.34, 10.48], "O44": [8.19, 3.18, 5.94], "O45": [7.68, 1.35, 9.94], "O46": [2.03, 0.44, 7.96], "O47": [2.35, 4.81, 4.66], "O48": [10.49, 6.82, 6.45], "O49": [4.59, 5.3, 6.25], "O50": [3.22, 8.25, 8.75], "O51": [1.77, 9.74, 2.3], "O52": [2.76, 11.08, 4.61], "O53": [3.21, 3.07, 8.21], "O54": [5.43, 2.2, 6.05], "O55": [7.74, 0.29, 7.35], "O56": [4.25, 8.27, 1.21], "O57": [9.4, 1.28, 2.34], "O58": [3.17, 7.62, 4.33], "O59": [4.07, -0.02, 0.77], "O60": [2.27, 2.23, 5.83], "O61": [5.77, 9.8, 9.49], "O62": [5.76, 6.7, 9.25], "O63": [0.51, 6.91, 3.53], "O64": [2.31, 6.27, 7.27], "O65": [6.32, 3.76, 8.32], "O66": [4.71, 1.2, 9.24], "O67": [3.56, 5.47, -0.8], "O68": [9.75, 8.83, 0.98], "O69": [7.11, 10.25, 1.09], "O70": [8.75, 7.01, 9.4], "O71": [9.45, 6.16, 1.63], "O72": [8.15, 9.0, 6.35], "O73": [1.39, 7.55, 0.58], "O74": [6.29, 4.51, 0.84], "O75": [9.89, 3.36, 0.29], "O76": [3.86, 2.96, 0.55], "O77": [7.71, 0.51, 4.41], "O78": [5.44, 8.33, 6.4], "O79": [8.49, 3.82, 2.78], "O80": [10.48, 10.32, 7.35], "O81": [6.51, 1.6, 1.68], "O82": [0.45, 3.77, 7.38], "O83": [7.8, 9.0, 3.48], "O84": [1.85, 9.01, 6.16], "O85": [5.81, 4.33, 3.77], "O86": [10.61, 3.81, 4.65], "O87": [10.48, 0.92, 5.24], "O88": [7.49, 5.86, 6.55], "O89": [0.61, 5.17, 10.15], "O90": [10.02, 1.73, 8.23], "O91": [4.06, 1.83, 3.42], "O92": [5.01, 10.98, 6.34], "O93": [8.71, 6.36, 4.12], "O94": [8.34, 9.6, 8.96], "O95": [6.86, 7.3, 1.11], "O96": [2.03, 10.34, 10.03], "O97": [5.9, 6.99, 3.65], "O98": [10.11, 9.96, 3.85], "O99": [1.35, 1.07, 2.79], "O100": [1.04, 3.75, 2.24], "O101": [5.05, 10.3, 3.54], "O102": [3.52, 5.69, 2.01], "O103": [8.98, 4.29, 8.34], "O104": [10.66, 11.5, -0.05], "Se105": [3.83, 9.44, 5.34]}}, "gap_in_hse06_ev": 2.2, "gap_in_r2scan_ev": 1.18, "levels": [{"charges": "+3/+2", "above_valence_edge_in_hse06_ev": 1.28, "below_conduction_edge_in_hse06_ev": 0.92, "above_valence_edge_in_r2scan_ev": 0.32}, {"charges": "+2/+1", "above_valence_edge_in_hse06_ev": 0.46, "below_conduction_edge_in_hse06_ev": 1.74, "above_valence_edge_in_r2scan_ev": -0.12}, {"charges": "+1/0", "above_valence_edge_in_hse06_ev": 3.09, "below_conduction_edge_in_hse06_ev": -0.89, "above_valence_edge_in_r2scan_ev": 2.02, "notes_on_hse06": ["Here it lies above the conduction edge, so charge 0 is at best metastable."]}, {"charges": "+3/+1", "above_valence_edge_in_hse06_ev": 0.87, "below_conduction_edge_in_hse06_ev": 1.33, "above_valence_edge_in_r2scan_ev": 0.1}], "vertical_levels": [{"from_charge": "+2", "to_charge": "+3", "above_valence_edge_in_hse06_ev": -0.48, "below_conduction_edge_in_hse06_ev": 2.68, "notes_on_hse06": ["Here it lies within the valence band."]}, {"from_charge": "+2", "to_charge": "+1", "above_valence_edge_in_hse06_ev": 1.48, "below_conduction_edge_in_hse06_ev": 0.72}, {"from_charge": "+1", "to_charge": "+2", "above_valence_edge_in_hse06_ev": -0.34, "below_conduction_edge_in_hse06_ev": 2.54, "notes_on_hse06": ["Here it lies within the valence band."]}, {"from_charge": "0", "to_charge": "+1", "above_valence_edge_in_hse06_ev": 0.56, "below_conduction_edge_in_hse06_ev": 1.64}], "u_by_charge_in_hse06_ev": {"+2": -0.82, "+1": 2.63}, "states_in_hse06": [{"charge": "+3", "unpaired_electrons": 0, "lowest_of_the_charges_tried_at_fermi_levels": "below 0.87 eV", "formation_energy_in_r2scan_ev": 1.6, "correction_included_in_hse06_ev": 0.72, "bonds_of_the_added_Se": "O at 1.74, O at 1.75, O at 1.84, O at 1.87, O at 1.89, O at 1.90 Å", "other_minima": [{"uncorrected_energy_over_this_in_hse06_ev": 0.12, "unpaired_electrons": 0}, {"uncorrected_energy_over_this_in_hse06_ev": 1.34, "unpaired_electrons": 2, "carriers": "some trapped elsewhere in the film"}], "unpaired_electrons_tried_in_either_method": [0, 2], "starts": {"HSE06": 4, "r²SCAN": 15}, "largest_force_ev_per_angstrom": 0.011, "relaxed_positions_of_atoms_that_moved_over_0.15_angstrom": {"In7": [10.26, 5.02, 2.9], "In8": [1.47, 9.97, 7.98], "In9": [4.77, 3.48, 9.72], "In11": [7.76, 8.45, 10.59], "In12": [1.22, 6.83, 5.43], "In19": [8.16, 11.11, 2.34], "In21": [5.77, 0.63, 4.95], "In23": [8.01, 2.91, 0.73], "In24": [0.55, 11.01, 3.73], "In27": [2.55, 4.32, 6.82], "In28": [9.67, 8.14, 3.05], "In30": [5.3, 2.81, 2.27], "In31": [4.35, 7.11, 7.5], "In33": [7.26, 5.53, 2.41], "In34": [1.58, 3.07, 4.07], "In36": [2.77, 1.04, 10.2], "In37": [7.33, 7.43, 5.14], "In40": [2.33, 4.39, 0.83], "In41": [4.9, 6.74, 0.06], "O42": [11.49, 8.42, 8.88], "O47": [2.25, 5.01, 4.81], "O50": [3.52, 7.78, 9.36], "O52": [2.65, 10.59, 4.78], "O54": [5.53, 2.15, 6.3], "O55": [7.67, 0.22, 7.2], "O56": [4.2, 8.41, 1.33], "O57": [9.79, 0.85, 2.63], "O58": [3.1, 7.96, 4.54], "O61": [5.6, 9.93, 9.31], "O62": [5.88, 6.82, 8.96], "O67": [3.61, 5.33, -0.63], "O69": [6.96, 10.12, 0.98], "O71": [9.21, 5.88, 1.37], "O74": [6.36, 4.23, 0.8], "O75": [9.91, 3.15, 0.27], "O76": [3.87, 2.92, 0.77], "O78": [5.24, 8.46, 6.08], "O79": [8.45, 3.66, 2.76], "O81": [6.81, 1.41, 1.64], "O83": [7.8, 9.17, 3.39], "O84": [2.95, 9.04, 6.81], "O91": [4.49, 1.37, 3.53], "O92": [4.78, 10.88, 6.25], "O93": [8.71, 6.43, 3.86], "O95": [6.72, 7.23, 0.98], "O98": [10.37, 9.65, 4.31], "O99": [1.51, 1.19, 2.93], "O100": [0.9, 3.82, 2.27], "O101": [4.85, 9.92, 3.89], "O102": [3.33, 5.87, 2.17]}}, {"charge": "+2", "unpaired_electrons": 1, "carriers": "on or beside the defect", "formation_energy_in_r2scan_ev": 1.92, "correction_included_in_hse06_ev": 0.27, "bonds_of_the_added_Se": "O at 1.70, O at 1.71, O at 1.79, O at 2.24 Å", "atoms_with_most_spin": [{"atom": "O101", "spin": 0.21, "from_the_added_atom_angstrom": 2.2, "bonds": "In at 2.14, In at 2.18, In at 2.23, Se at 2.24 Å"}, {"atom": "Se105", "spin": 0.2}, {"atom": "O58", "spin": 0.17, "from_the_added_atom_angstrom": 2.3, "bonds": "In at 2.14, In at 2.16, In at 2.29 Å"}, {"atom": "O78", "spin": 0.17, "from_the_added_atom_angstrom": 2.4, "bonds": "In at 2.10, In at 2.17, In at 2.26 Å"}], "other_minima": [{"uncorrected_energy_over_this_in_hse06_ev": 0.08, "unpaired_electrons": 1}], "unpaired_electrons_tried_in_either_method": [1], "starts": {"HSE06": 4, "r²SCAN": 17}, "largest_force_ev_per_angstrom": 0.013, "relaxed_positions_of_atoms_that_moved_over_0.15_angstrom": {"In4": [6.65, 9.86, 7.55], "In7": [10.25, 5.02, 2.9], "In8": [1.44, 9.99, 8.02], "In11": [7.75, 8.42, 10.62], "In12": [1.21, 6.8, 5.37], "In17": [10.42, 6.75, 0.09], "In19": [8.14, 11.15, 2.33], "In23": [8.0, 2.94, 0.75], "In24": [0.53, 11.01, 3.69], "In28": [9.61, 8.13, 3.07], "In30": [5.26, 2.92, 2.22], "In33": [7.23, 5.59, 2.46], "In34": [1.61, 3.04, 4.03], "In38": [3.84, 1.46, 7.22], "In41": [4.83, 6.69, 0.2], "O42": [11.49, 8.41, 8.89], "O47": [2.26, 4.96, 4.77], "O50": [3.52, 7.78, 9.36], "O51": [1.69, 9.87, 2.22], "O52": [2.58, 10.69, 4.77], "O54": [5.54, 2.14, 6.2], "O56": [4.17, 8.45, 1.34], "O57": [9.77, 0.86, 2.61], "O58": [2.92, 7.73, 4.43], "O61": [5.59, 9.97, 9.3], "O62": [5.87, 6.7, 9.12], "O63": [0.38, 6.83, 3.37], "O67": [3.57, 5.34, -0.68], "O69": [6.98, 10.15, 0.93], "O71": [9.17, 5.87, 1.38], "O74": [6.35, 4.27, 0.78], "O75": [9.9, 3.17, 0.27], "O79": [8.44, 3.67, 2.76], "O81": [6.76, 1.46, 1.65], "O83": [7.82, 9.25, 3.36], "O84": [2.91, 9.1, 6.81], "O91": [4.31, 1.61, 3.5], "O92": [4.74, 10.94, 6.22], "O93": [8.62, 6.45, 3.9], "O95": [6.69, 7.26, 1.06], "O98": [10.41, 9.63, 4.31], "O99": [1.48, 1.19, 2.87], "O100": [0.91, 3.82, 2.24], "O102": [3.42, 5.86, 2.06], "Se105": [3.76, 9.66, 5.44]}}, {"charge": "+1", "unpaired_electrons": 0, "carriers": "on or beside the defect", "lowest_of_the_charges_tried_at_fermi_levels": "above 0.87 eV", "formation_energy_in_r2scan_ev": 1.8, "correction_included_in_hse06_ev": 0.04, "bonds_of_the_added_Se": "O at 1.70, O at 1.72, O at 1.80 Å", "other_minima": [{"uncorrected_energy_over_this_in_hse06_ev": 0.08, "unpaired_electrons": 0}, {"uncorrected_energy_over_this_in_hse06_ev": 0.56, "unpaired_electrons": 0}], "unpaired_electrons_tried_in_either_method": [0, 2], "starts": {"HSE06": 4, "r²SCAN": 30}, "largest_force_ev_per_angstrom": 0.015, "relaxed_positions_of_atoms_that_moved_over_0.15_angstrom": {"In4": [6.67, 9.86, 7.57], "In7": [10.36, 4.95, 2.91], "In8": [1.43, 9.99, 8.03], "In11": [7.78, 8.43, 10.65], "In12": [1.21, 6.74, 5.34], "In17": [10.43, 6.74, 0.11], "In19": [8.11, 11.19, 2.37], "In23": [8.01, 2.95, 0.78], "In24": [0.55, 10.99, 3.7], "In28": [9.61, 8.11, 3.09], "In41": [4.84, 6.64, 0.29], "O42": [11.48, 8.4, 8.9], "O46": [2.01, 0.59, 7.99], "O50": [3.52, 7.79, 9.34], "O52": [2.6, 10.77, 4.71], "O56": [4.19, 8.46, 1.35], "O57": [9.77, 0.87, 2.61], "O58": [2.84, 7.61, 4.38], "O61": [5.6, 9.99, 9.31], "O63": [0.35, 6.77, 3.35], "O68": [9.79, 8.67, 0.99], "O69": [7.03, 10.2, 0.91], "O71": [9.24, 5.86, 1.45], "O72": [8.28, 8.92, 6.32], "O74": [6.39, 4.34, 0.78], "O75": [9.92, 3.19, 0.3], "O78": [5.67, 8.31, 6.58], "O79": [8.45, 3.66, 2.77], "O81": [6.7, 1.51, 1.68], "O83": [7.86, 9.3, 3.35], "O84": [2.86, 9.15, 6.77], "O92": [4.75, 10.99, 6.2], "O93": [8.57, 6.49, 3.96], "O97": [5.84, 7.14, 3.74], "O98": [10.43, 9.61, 4.32], "O101": [5.13, 10.57, 3.37], "Se105": [3.74, 9.71, 5.43]}}, {"charge": "0", "unpaired_electrons": 1, "carriers": "on or beside the defect", "formation_energy_in_r2scan_ev": 3.82, "bonds_of_the_added_Se": "O at 1.73, O at 1.77 Å", "atoms_with_most_spin": [{"atom": "Se105", "spin": 0.61}], "other_minima": [{"uncorrected_energy_over_this_in_hse06_ev": -0.13, "unpaired_electrons": 1, "carriers": "some spread over the cell"}], "unpaired_electrons_tried_in_either_method": [1], "starts": {"HSE06": 2, "r²SCAN": 25}, "largest_force_ev_per_angstrom": 0.031, "relaxed_positions_of_atoms_that_moved_over_0.15_angstrom": {"In4": [6.67, 9.93, 7.58], "In21": [5.69, 0.83, 4.46], "In24": [0.93, 10.64, 4.2], "O52": [2.98, 10.99, 4.74], "O58": [3.03, 7.54, 4.36], "O78": [5.67, 8.34, 6.55], "O84": [1.29, 9.22, 5.9], "O99": [1.38, 0.96, 2.93], "O101": [5.15, 10.54, 3.29], "Se105": [3.91, 9.75, 5.52]}}]}